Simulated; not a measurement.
{"material": "amorphous Sr₀.₇La₀.₃O₀.₇N₀.₃ on monolayer WS₂", "family": "amorphous insulators on monolayer channels", "design": {"channel": "WS2", "host": "Sr", "guest": "La", "share": 0.3, "nitrogen": 0.3}, "what": "one periodic stack of amorphous Sr₀.₇La₀.₃O₀.₇N₀.₃ and monolayer WS₂, with two interfaces", "formula": "La16Sr38W12H8N18O39S24", "method": "A stack is periodic, with one perfect trigonal prismatic sheet of 12 formula units between the two faces of a film of the insulator. The film was melted and quenched alone by the learned potential PET-MAD, with every mass set to 25 u, and four hydrogens on each face, which extra anions balance (two H₂O in an oxide). Restraints kept it within 21 Å, the anions apart, and each hydrogen on an anion near its face. That potential, with D3's dispersion, laid the sheet on the film and set the stack's height. Then r²SCAN+rVV10 relaxed its atoms for up to about eight steps at Γ, and r²SCAN at one other k-point lined up the sheet and the film's middle by the potentials at their atoms. The insulator's edges are medians over 6 cells of the glass alone, which PET-MAD quenched and r²SCAN relaxed. They are from PBE0 with 1/ε∞ of exact exchange, in one snapshot of PET-MAD's zero-point and 300 K vibrations. The sheet is cut from the 2H crystal, as r²SCAN+rVV10 relaxes that. Its edges are the free sheet's in HSE06, each moved as spin–orbit coupling moves r²SCAN's. The code is our DFT code, but for the crystal, the spin–orbit shifts and the glass's ε∞, which are VASP's.", "check_against_measurements": {"summary": "This method failed its check, against 20 barriers for holes by photoemission on MoS₂ and WS₂ of one or more layers. A change of insulator was 1.31 eV off (root mean square), where 0.5 was allowed and predicting no change gives 1.28. The values were 1.0 eV off, and the worst, one each of TiO₂ and ZnO, 2.5 eV. Three changes of channel on silica were 0.95 eV off, against 0.57. Six conduction edges by internal photoemission were from 0.4 eV too low to 1.4 eV too high. These figures are from before hydrogen was tethered to the anions in the melt. The channel's gap, which the barrier for electrons subtracts, is unchecked, as are the density, the permittivity and the bonds.", "properties": {}}, "caveats": ["The barriers rest on the dipoles of the film's faces, which the potential and the assumed amount of hydrogen set, and the standard errors leave that out. The potential feels no long-range field, and nothing keeps a film unpolarised. So a stack's barriers are for the film's middle, between faces whose own can differ by 2 eV. An insulator that is grown on a sheet may meet it quite differently, and its screening of the sheet's gap isn't included.", "A stack has a gap if r²SCAN gives it over 0.3 eV at its one k-point. The others are averaged in, and the mean is unsound if they are the majority.", "By our own rule, a cell is partly crystallised if its cations' strongest Bragg peak is over half a perfect crystal's. Glassy ones have 0.15 to 0.4 of it, and some lie between.", "The hybrid's gaps of these glasses can miss those of real films by about 2 eV either way. Silica's is 9.9 eV against a measured 8.9 (Afanas'ev and Stesmans, 2000).", "The quick quench leaves defects in some films, such as molecules of water, or silicon with under four anions."], "caution": "Some of these results are doubtful; see the notes after them.", "this_stack": {"electron_barrier_ev": null, "hole_barrier_ev": null, "r2scan_gap_at_one_k_point_ev": 0.038}, "mean_of_all_stacks": {"electron_barrier_ev": null, "hole_barrier_ev": null, "percent_with_a_gap": 0.0}, "partly_crystallised": false, "strongest_bragg_peak_of_the_cations": 0.379, "closest_pair_across_without_hydrogen": {"atoms": "S–O", "angstrom": 2.86}, "hydrogens_on_no_anion": 0, "oxygens_with_two_or_more_hydrogens": 0, "quench_ps": 15.3, "structure_from_learned_potential": {"lattice_angstrom": [[10.97, 0.0, 0.0], [-5.485, 9.5, 0.0], [0.0, 0.0, 27.329]], "sites_fractional": [["W", 0.1536, 0.6735, 0.0543], ["S", 0.8214, 0.3411, 0.9981], ["S", 0.8189, 0.3413, 0.1126], ["W", 0.3209, 0.0088, 0.0542], ["S", 0.9879, 0.6749, 0.9961], ["S", 0.9885, 0.6763, 0.1108], ["W", 0.1567, 0.1747, 0.0558], ["S", 0.8211, 0.8431, 0.9962], ["S", 0.8188, 0.8384, 0.11], ["W", 0.3208, 0.5071, 0.0546], ["S", 0.9885, 0.1747, 0.0011], ["S", 0.9866, 0.173, 0.1129], ["W", 0.4891, 0.8416, 0.0535], ["S", 0.1528, 0.5061, 0.9977], ["S", 0.1561, 0.5101, 0.1128], ["W", 0.4859, 0.3393, 0.0538], ["S", 0.1546, 0.0095, 0.9971], ["S", 0.1537, 0.0058, 0.112], ["W", 0.6535, 0.6752, 0.053], ["S", 0.3192, 0.3396, 0.997], ["S", 0.3231, 0.3423, 0.1125], ["W", 0.8182, 0.0064, 0.055], ["S", 0.486, 0.6734, 0.9961], ["S", 0.4886, 0.6754, 0.1111], ["W", 0.6532, 0.1741, 0.0543], ["S", 0.3214, 0.8419, 0.9969], ["S", 0.3224, 0.8417, 0.1104], ["W", 0.8221, 0.5089, 0.054], ["S", 0.488, 0.174, 0.9962], ["S", 0.4878, 0.1746, 0.1117], ["W", 0.9879, 0.8415, 0.0535], ["S", 0.6538, 0.5071, 0.9965], ["S", 0.6531, 0.5084, 0.1097], ["W", 0.9883, 0.3432, 0.0565], ["S", 0.6554, 0.0089, 0.9964], ["S", 0.6522, 0.008, 0.1116], ["O", 0.6812, 0.5969, 0.3392], ["O", 0.0993, 0.6086, 0.3489], ["N", 0.911, 0.1863, 0.5628], ["O", 0.0091, 0.4683, 0.4598], ["N", 0.8626, 0.6729, 0.4508], ["Sr", 0.4932, 0.5872, 0.8702], ["N", 0.4634, 0.6072, 0.5452], ["Sr", 0.6563, 0.7277, 0.2703], ["Sr", 0.4806, 0.9775, 0.6848], ["O", 0.0241, 0.1647, 0.419], ["O", 0.0813, 0.3898, 0.7273], ["Sr", 0.4515, 0.3402, 0.5109], ["Sr", 0.9899, 0.6151, 0.5426], ["O", 0.5295, 0.4364, 0.6921], ["O", 0.2433, 0.9377, 0.6866], ["N", 0.7179, 0.9531, 0.7538], ["Sr", 0.4341, 0.8197, 0.2195], ["Sr", 0.127, 0.7144, 0.4284], ["Sr", 0.7376, 0.1289, 0.2433], ["O", 0.8805, 0.7404, 0.2456], ["O", 0.3772, 0.5458, 0.4303], ["La", 0.0168, 0.3359, 0.6381], ["O", 0.5483, 0.3841, 0.4309], ["Sr", 0.2055, 0.4758, 0.4954], ["O", 0.7092, 0.2124, 0.8847], ["O", 0.993, 0.0685, 0.8965], ["La", 0.8088, 0.9318, 0.8336], ["La", 0.647, 0.6292, 0.4176], ["O", 0.9657, 0.5173, 0.8782], ["La", 0.3413, 0.3637, 0.2721], ["O", 0.4971, 0.5956, 0.7813], ["Sr", 0.6937, 0.7174, 0.7209], ["Sr", 0.9373, 0.6975, 0.3295], ["O", 0.579, 0.4831, 0.2255], ["La", 0.9295, 0.6756, 0.8008], ["Sr", 0.9947, 0.8383, 0.646], ["La", 0.4808, 0.8173, 0.484], ["Sr", 0.7635, 0.7411, 0.5328], ["O", 0.4088, 0.8553, 0.4068], ["O", 0.3942, 0.2383, 0.3304], ["O", 0.9256, 0.1923, 0.8182], ["La", 0.8218, 0.5354, 0.2094], ["O", 0.2747, 0.4358, 0.636], ["La", 0.7276, 0.4318, 0.8876], ["N", 0.8418, 0.4057, 0.2646], ["Sr", 0.9762, 0.3567, 0.3781], ["N", 0.0345, 0.0859, 0.649], ["Sr", 0.0213, 0.9512, 0.4468], ["Sr", 0.5277, 0.3465, 0.7779], ["N", 0.2107, 0.4474, 0.8732], ["N", 0.8184, 0.9972, 0.301], ["O", 0.3423, 0.2059, 0.5852], ["Sr", 0.7573, 0.9816, 0.6324], ["O", 0.7196, 0.8698, 0.4663], ["La", 0.5317, 0.5043, 0.6076], ["Sr", 0.78, 0.4605, 0.6633], ["Sr", 0.308, 0.9803, 0.5442], ["Sr", 0.2292, 0.2215, 0.8562], ["O", 0.2647, 0.2292, 0.7622], ["Sr", 0.2103, 0.6996, 0.8915], ["O", 0.3804, 0.7116, 0.6947], ["Sr", 0.9409, 0.2674, 0.9064], ["O", 0.5463, 0.0701, 0.5003], ["O", 0.51, 0.9343, 0.6032], ["Sr", 0.6302, 0.9927, 0.3539], ["Sr", 0.2942, 0.3, 0.4014], ["O", 0.2358, 0.9699, 0.873], ["Sr", 0.7678, 0.4108, 0.4625], ["O", 0.3925, 0.6221, 0.2697], ["Sr", 0.8237, 0.1285, 0.4697], ["O", 0.7409, 0.2142, 0.6712], ["Sr", 0.297, 0.1793, 0.6698], ["O", 0.0221, 0.8826, 0.5553], ["Sr", 0.6661, 0.1922, 0.5745], ["N", 0.1593, 0.6978, 0.7952], ["Sr", 0.6453, 0.3484, 0.3322], ["O", 0.1008, 0.9261, 0.3645], ["La", 0.492, 0.0453, 0.8741], ["N", 0.0451, 0.5545, 0.6234], ["Sr", 0.4507, 0.7996, 0.7821], ["O", 0.478, 0.8268, 0.8691], ["N", 0.4989, 0.0747, 0.7865], ["O", 0.4912, 0.3485, 0.8649], ["La", 0.0916, 0.1232, 0.5668], ["N", 0.2535, 0.7287, 0.5214], ["O", 0.5103, 0.0093, 0.2808], ["La", 0.0345, 0.0945, 0.3291], ["O", 0.726, 0.7435, 0.6314], ["Sr", 0.1064, 0.5107, 0.2687], ["Sr", 0.9232, 0.958, 0.2105], ["O", 0.268, 0.1139, 0.4754], ["Sr", 0.3304, 0.6335, 0.356], ["N", 0.7159, 0.219, 0.3952], ["O", 0.6793, 0.9022, 0.2064], ["O", 0.979, 0.9176, 0.7907], ["O", 0.7815, 0.4208, 0.7933], ["Sr", 0.2325, 0.9745, 0.7769], ["La", 0.3375, 0.6811, 0.5999], ["N", 0.1755, 0.3552, 0.325], ["La", 0.0603, 0.4507, 0.8099], ["N", 0.7633, 0.6856, 0.8643], ["Sr", 0.01, 0.1204, 0.7408], ["N", 0.1644, 0.1202, 0.2494], ["La", 0.7382, 0.1815, 0.7646], ["O", 0.8958, 0.6687, 0.7152], ["Sr", 0.2895, 0.9999, 0.2971], ["La", 0.33, 0.477, 0.7198], ["Sr", 0.4576, 0.1061, 0.4238], ["N", 0.1599, 0.7518, 0.229], ["Sr", 0.1389, 0.6758, 0.7025], ["N", 0.69, 0.4472, 0.5641], ["H", 0.1721, 0.7749, 0.1924], ["H", 0.2031, 0.1072, 0.2167], ["H", 0.5461, 0.482, 0.1926], ["H", 0.0829, 0.7763, 0.2368], ["H", 0.988, 0.0162, 0.9254], ["H", 0.8183, 0.7265, 0.8964], ["H", 0.2326, 0.4472, 0.9098], ["H", 0.1571, 0.9526, 0.8934]]}, "structure_after_r2scan": {"lattice_angstrom": [[10.97, 0.0, 0.0], [-5.485, 9.5, 0.0], [0.0, 0.0, 27.329]], "sites_fractional": [["W", 0.1404, 0.6718, 0.0545], ["S", 0.8068, 0.3382, 0.9997], ["S", 0.8043, 0.3385, 0.1118], ["W", 0.31, 0.0077, 0.0546], ["S", 0.9785, 0.6757, 0.9953], ["S", 0.9793, 0.6764, 0.1124], ["W", 0.1554, 0.1781, 0.0563], ["S", 0.8086, 0.8422, 0.998], ["S", 0.8073, 0.8373, 0.1105], ["W", 0.3086, 0.506, 0.0551], ["S", 0.9778, 0.1703, 0.0025], ["S", 0.9767, 0.1701, 0.1131], ["W", 0.4772, 0.8412, 0.0544], ["S", 0.1404, 0.503, 0.9978], ["S", 0.1432, 0.5074, 0.1135], ["W", 0.4594, 0.3291, 0.0544], ["S", 0.1441, 0.0074, 0.9975], ["S", 0.1431, 0.0039, 0.1128], ["W", 0.6404, 0.672, 0.054], ["S", 0.3054, 0.3418, 0.9949], ["S", 0.3096, 0.3447, 0.1157], ["W", 0.7981, 0.0045, 0.0559], ["S", 0.474, 0.6714, 0.9966], ["S", 0.4764, 0.6728, 0.1123], ["W", 0.6353, 0.1642, 0.0548], ["S", 0.3091, 0.8393, 0.9968], ["S", 0.3092, 0.839, 0.1116], ["W", 0.8169, 0.514, 0.0543], ["S", 0.4741, 0.1701, 0.9961], ["S", 0.473, 0.17, 0.1131], ["W", 0.9787, 0.8386, 0.054], ["S", 0.6374, 0.4999, 0.9982], ["S", 0.6378, 0.5005, 0.1091], ["W", 0.9758, 0.3404, 0.0569], ["S", 0.6392, 0.0047, 0.9956], ["S", 0.6366, 0.0031, 0.1142], ["O", 0.6842, 0.6003, 0.3397], ["O", 0.1018, 0.6081, 0.348], ["N", 0.9147, 0.1834, 0.5621], ["O", 0.0112, 0.4644, 0.4581], ["N", 0.8672, 0.6691, 0.4523], ["Sr", 0.4973, 0.5899, 0.8692], ["N", 0.4733, 0.6079, 0.5434], ["Sr", 0.6558, 0.724, 0.2697], ["Sr", 0.4826, 0.9742, 0.6838], ["O", 0.0236, 0.1614, 0.4161], ["O", 0.0866, 0.3915, 0.7259], ["Sr", 0.4571, 0.34, 0.5122], ["Sr", 0.9952, 0.6176, 0.5432], ["O", 0.5383, 0.4345, 0.6917], ["O", 0.2472, 0.937, 0.6868], ["N", 0.7195, 0.9524, 0.7534], ["Sr", 0.4346, 0.823, 0.2198], ["Sr", 0.1281, 0.7108, 0.4286], ["Sr", 0.74, 0.1352, 0.2428], ["O", 0.8808, 0.7363, 0.244], ["O", 0.3818, 0.5458, 0.4311], ["La", 0.0213, 0.3327, 0.637], ["O", 0.5521, 0.3803, 0.4303], ["Sr", 0.2074, 0.4768, 0.4964], ["O", 0.7091, 0.2156, 0.8912], ["O", 0.9969, 0.0716, 0.8976], ["La", 0.8118, 0.9329, 0.8335], ["La", 0.6499, 0.6278, 0.4193], ["O", 0.9663, 0.5165, 0.8803], ["La", 0.341, 0.3646, 0.2729], ["O", 0.5035, 0.5954, 0.7807], ["Sr", 0.7017, 0.7214, 0.7222], ["Sr", 0.9404, 0.6986, 0.3279], ["O", 0.5745, 0.484, 0.2251], ["La", 0.9312, 0.6739, 0.8002], ["Sr", 0.001, 0.8393, 0.647], ["La", 0.4869, 0.8178, 0.4837], ["Sr", 0.772, 0.7443, 0.5328], ["O", 0.4127, 0.8568, 0.406], ["O", 0.3944, 0.2403, 0.3306], ["O", 0.926, 0.1921, 0.8182], ["La", 0.8124, 0.5297, 0.2075], ["O", 0.2837, 0.4329, 0.6352], ["La", 0.7292, 0.4354, 0.8915], ["N", 0.8422, 0.4107, 0.2638], ["Sr", 0.9796, 0.356, 0.3774], ["N", 0.0414, 0.0873, 0.6483], ["Sr", 0.0248, 0.9514, 0.4459], ["Sr", 0.5329, 0.3479, 0.7789], ["N", 0.214, 0.449, 0.8718], ["N", 0.8186, 0.9953, 0.2976], ["O", 0.3499, 0.2001, 0.5847], ["Sr", 0.7636, 0.9832, 0.6318], ["O", 0.7269, 0.8687, 0.4644], ["La", 0.5443, 0.5132, 0.608], ["Sr", 0.7773, 0.4545, 0.6671], ["Sr", 0.3145, 0.9769, 0.545], ["Sr", 0.2326, 0.2216, 0.8556], ["O", 0.2688, 0.2298, 0.7623], ["Sr", 0.2112, 0.7006, 0.889], ["O", 0.3867, 0.7119, 0.6933], ["Sr", 0.9446, 0.272, 0.9061], ["O", 0.5561, 0.0764, 0.4988], ["O", 0.5085, 0.9341, 0.6011], ["Sr", 0.6302, 0.9899, 0.3535], ["Sr", 0.2966, 0.2997, 0.4025], ["O", 0.2385, 0.9716, 0.8735], ["Sr", 0.7699, 0.4061, 0.4636], ["O", 0.3948, 0.6281, 0.2698], ["Sr", 0.8287, 0.128, 0.4698], ["O", 0.7455, 0.2109, 0.6687], ["Sr", 0.3073, 0.1831, 0.6695], ["O", 0.0296, 0.879, 0.5558], ["Sr", 0.6702, 0.1904, 0.5747], ["N", 0.1649, 0.6997, 0.7951], ["Sr", 0.6453, 0.3533, 0.3342], ["O", 0.1014, 0.9273, 0.3635], ["La", 0.4952, 0.0461, 0.8724], ["N", 0.0711, 0.5609, 0.6205], ["Sr", 0.4535, 0.7982, 0.7815], ["O", 0.4837, 0.8278, 0.8687], ["N", 0.5022, 0.077, 0.7864], ["O", 0.4941, 0.3501, 0.8659], ["La", 0.1001, 0.1201, 0.5665], ["N", 0.2576, 0.7262, 0.5184], ["O", 0.5152, 0.0121, 0.2805], ["La", 0.0347, 0.0951, 0.3284], ["O", 0.7334, 0.7463, 0.6317], ["Sr", 0.1105, 0.5168, 0.2683], ["Sr", 0.9273, 0.9569, 0.2102], ["O", 0.2707, 0.1143, 0.4751], ["Sr", 0.3341, 0.6342, 0.3565], ["N", 0.7211, 0.2186, 0.3939], ["O", 0.6841, 0.9088, 0.2059], ["O", 0.9785, 0.9167, 0.7893], ["O", 0.7856, 0.4208, 0.7925], ["Sr", 0.2353, 0.9743, 0.7764], ["La", 0.3408, 0.678, 0.5998], ["N", 0.1779, 0.3581, 0.3256], ["La", 0.0601, 0.4485, 0.8089], ["N", 0.7655, 0.6837, 0.8646], ["Sr", 0.0153, 0.1229, 0.7407], ["N", 0.1638, 0.1211, 0.2494], ["La", 0.7404, 0.178, 0.7627], ["O", 0.9029, 0.666, 0.7143], ["Sr", 0.2911, 0.0011, 0.2972], ["La", 0.336, 0.4767, 0.719], ["Sr", 0.4566, 0.1041, 0.4247], ["N", 0.1716, 0.7652, 0.2313], ["Sr", 0.1441, 0.6734, 0.7026], ["N", 0.7002, 0.4525, 0.5642], ["H", 0.1878, 0.8006, 0.1959], ["H", 0.2084, 0.1197, 0.2162], ["H", 0.5378, 0.4854, 0.193], ["H", 0.0799, 0.7666, 0.2381], ["H", 0.9914, 0.0167, 0.9258], ["H", 0.8329, 0.7322, 0.8939], ["H", 0.2396, 0.4506, 0.9083], ["H", 0.1634, 0.9571, 0.8954]]}, "definitions": "The barrier for holes is the channel's valence edge less the insulator's, and that for electrons is the insulator's conduction edge less the channel's. By our own rule, the glass's valence edge passes over one filled level for every 20 anions, which in oxides usually puts it 0.2 to 0.7 eV under the highest, and with nitrogen can put it further. Its conduction edge passes over up to as many empty levels that are spread over fewer than ten atoms.", "notes_on_the_results": {"caveats": ["Half or more of this design's stacks partly crystallised, so its mean barriers aren't those of a wholly amorphous insulator."], "why_null": "Most of this design's stacks have no gap, so charge can cross their interfaces and pin the line-up. The mean barriers are left null, as are those of each stack with no gap."}, "run_times": ["r²SCAN and HSE06 on the channel in our DFT code, 2 runs (3 to 12 atoms): 22 to 28 s each on 16 vCPUs (AMD EPYC, Intel Xeon).", "melt, quench and vibrations of the glass with PET-MAD, 6 runs (100 atoms): 1,282 to 2,159 s each on 4 vCPUs (AMD EPYC).", "r²SCAN relaxation of the glass in our DFT code, 6 runs (100 atoms): 199 to 1,052 s each on 16 vCPUs (AMD EPYC, Intel Xeon).", "levels of the glass in our DFT code, once with HSE06 and twice with dielectric-dependent PBE0, 6 runs (100 atoms): 358 to 987 s each on 16 vCPUs (AMD EPYC, Intel Xeon).", "melt and quench of the film with PET-MAD, 16 runs (119 atoms): 1,651 to 2,405 s each on 4 vCPUs (AMD EPYC).", "relaxation of the sheet on the film with PET-MAD and D3, 16 runs (155 atoms): 292 to 1,172 s each on 4 vCPUs (AMD EPYC).", "r²SCAN+rVV10 relaxation of the stack in our DFT code, 16 runs (155 atoms): 101 to 219 s each on 16 vCPUs (AMD EPYC, Intel Xeon)."]}